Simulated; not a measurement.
{"material": "amorphous Hf₅₂Sc₄₈ oxynitride with 29% N", "nominal_atomic_percent": {"Hf": 20.5, "N": 17.57, "O": 43.02, "Sc": 18.92}, "how_its_cells_were_made": "The learned potential PET-MAD-S 1.6 cooled 6 melts of about 99 atoms (starting temperature 4400 to 4500 K) at 96 to 890 K/ps, with its pressure corrected to DFT's, to 45% of their starting temperature, and then to 300 K in a few ps. VASP, in r²SCAN+rVV10 without spin, then relaxed each glass's atoms and volume at 0 K. Springs kept the hot anions from pairing. So fast a quench leaves more disorder than a real glass has, and the composition may really crystallise or unmix.", "cells": 6, "density": {"method": "The volume that VASP's r²SCAN+rVV10 gave after the learned potential's quench.", "known_error": "It was 4% from the measured density (root mean square) in 45 oxide glasses and dense films.", "g_per_cm3": 7.17}, "thermal_conductivity": {"method": "Calculated by the harmonic theory of Allen and Feldman, in r²SCAN+rVV10 without spin, by our plane-wave PAW DFT code. That relaxed each cell's atoms again at its volume, to 0.003 eV/Å, and found its force constants by perturbation theory, at 500 eV and Γ. They were interpolated to 4×4×4 wavevectors, with the long-ranged forces of the Born charges. A mode's diffusivity sums its couplings to the others by the heat flux, and we gave that sum's delta function a Gaussian's standard deviation of 1.1 to 1.2 meV, which is four spacings of the lower half of the modes. The modes have Bose–Einstein statistics, and the structure is frozen at every temperature. Anharmonicity, the long free paths of sound waves, any electrons' heat and a film's interfaces are left out.", "known_error": "It usually reads low, and it failed its check on films. For about 55 bulk oxide glasses at room temperature, it gave a median 0.8 of the measured value, and 0.65 to 1.1 for eight in ten. About a quarter of those were measured as diffusivities, which we multiplied by our own heat capacities. For 19 oxide and nitride films the median was 0.8 too, but that range was 0.5 to 1.6, and it predicted the changes between one laboratory's films no better than assuming none. In–Zn and In–Ga–Zn oxides read 0.45 to 0.75, and no oxide of Hf or Zr could be checked. Other temperatures are nearly unchecked, and the cold values can be much lower still, as Si₃N₄'s was at 100 K.", "numerical_tests": "In tests on three to fourteen oxide cells each, other k-points, a higher cutoff or HSE06 moved the value at 300 K by under 2%. Twice the atoms moved Al₂O₃'s by 2%, and SiO₂'s by −1 ± 8%. VASP's force constants, with our own sum, agreed within 3% in two cells.", "at_300_k_w_per_m_k": 0.851, "its_standard_error_over_the_cells": 0.01, "by_cell_at_300_k_w_per_m_k": {"1": 0.892, "2": 0.824, "3": 0.877, "4": 0.853, "5": 0.833, "6": 0.827}, "thermal_diffusivity_at_300_k_mm2_per_s": 0.342, "by_temperature_w_per_m_k": {"100 K": 0.399, "150 K": 0.567, "200 K": 0.695, "250 K": 0.786, "300 K": 0.851, "400 K": 0.931, "500 K": 0.975, "600 K": 1.0}}, "minimum_thermal_conductivity": {"method": "Cahill and Pohl's formula, for comparison, with the speeds of sound from Voigt's averages of VASP's r²SCAN+rVV10 elastic constants. For those a learned potential proposed how the ions follow a strain.", "known_error": "For about 75 oxides and nitrides, the value at 300 K was a median 1.0 times the measured one, and 0.7 to 1.6 for eight in ten. Such cells' Young's moduli average about a fifth under the measured ones, so the speeds are probably a tenth low.", "longitudinal_and_transverse_speeds_km_per_s": [5.38, 2.79], "at_300_k_w_per_m_k": 0.99, "at_high_temperature_w_per_m_k": 1.1}, "thermodynamics": {"method": "Our harmonic sums over the same r²SCAN+rVV10 modes of our DFT code, at constant volume.", "known_error": "They weren't checked against measurements. They leave out anharmonicity, expansion, the glass transition and the configurational entropy.", "heat_capacity_j_per_g_k": {"100 K": 0.138, "150 K": 0.212, "200 K": 0.271, "250 K": 0.315, "300 K": 0.347, "400 K": 0.387, "500 K": 0.409, "600 K": 0.423}, "vibrational_entropy_at_300_k_j_per_k_and_mole_of_atoms": 19.4, "zero_point_energy_mev_per_atom": 68.1}, "vibrations": {"method": "Our sums over the same harmonic r²SCAN+rVV10 modes and Allen–Feldman diffusivities of our DFT code, with the cells pooled. A participation ratio is 1 where all atoms share a mode's energy equally.", "known_error": "They weren't checked against measurements. In four cells of various glasses, VASP's wavenumbers agreed within about 5 cm⁻¹ (root mean square). So small a cell describes the lowest band poorly, and overstates a localised mode's participation ratio.", "columns": ["per cent of the modes", "their mean diffusivity in mm²/s", "per cent of the conductivity at 300 K", "their mean participation ratio at Γ", "per cent of the infrared intensity at Γ, by the Born charges of every cell"], "by_wavenumber_per_cm": {"0 to 50": [1.3, 1.074, 5.2, 0.14, 0.1], "50 to 100": [6.9, 0.498, 13.1, 0.21, 0.7], "100 to 150": [9.6, 0.377, 13.6, 0.24, 1.6], "150 to 200": [8.6, 0.351, 10.9, 0.33, 3.0], "200 to 250": [7.8, 0.316, 8.7, 0.36, 5.5], "250 to 300": [7.8, 0.308, 8.0, 0.36, 9.0], "300 to 350": [7.5, 0.31, 7.4, 0.37, 13.4], "350 to 400": [7.9, 0.311, 7.3, 0.36, 15.6], "400 to 450": [7.7, 0.311, 6.7, 0.36, 14.4], "450 to 500": [7.8, 0.286, 5.7, 0.34, 12.1], "500 to 550": [6.8, 0.271, 4.3, 0.31, 9.6], "550 to 600": [5.5, 0.28, 3.3, 0.29, 6.0], "600 to 650": [4.1, 0.285, 2.2, 0.29, 3.6], "650 to 700": [3.8, 0.274, 1.8, 0.26, 2.3], "700 to 750": [3.4, 0.238, 1.3, 0.21, 1.3], "750 to 800": [2.2, 0.163, 0.5, 0.13, 1.0], "800 to 850": [1.0, 0.065, 0.1, 0.05, 0.6], "850 to 900": [0.2, 0.008, 0.0, 0.03, 0.1], "900 to 950": [0.1, 0.016, 0.0, 0.02, 0.1]}}, "dielectric_response": {"method": "Perturbation theory in r²SCAN+rVV10 by our DFT code, on a shifted 2×2×2 mesh, with the ions' part from the harmonic modes at Γ. One soft mode can dominate that part in a cell, so these are medians over every cell.", "known_error": "These weren't themselves checked against measurements. In 356 oxide cells both constants were a median 2% above those of a method in VASP, whose static constant erred by about 25% against measured oxides. That one was 1.6 to 1.8 times too high for five of nine films with much La or Zr, and only 0.4 to 0.6 of the four highest measured constants, those of Nb₂O₅, SrTa₂O₆, LaLuO₃ and a bismuth borate.", "electronic_dielectric_constant": 5.22, "static_dielectric_constant": 23.0, "mean_born_charges_e": {"Hf": 4.83, "N": -3.2, "O": -2.63, "Sc": 3.76}}, "notes_on_the_results": {"remarks": ["2 of the 6 melts showed Bragg peaks at first, and ended amorphous only when cooled again, faster."]}, "run_times": ["r²SCAN+rVV10 relaxation, perturbation theory with a field and Allen–Feldman sums in our DFT code, 6 runs (99 atoms): 674 to 781 s each on 16 vCPUs (AMD EPYC)."]}